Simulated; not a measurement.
{"formula": "Sr2GaSnS5", "space_group": "Cmc2_1", "property": "band gap", "method": {"name": "HSE06, without phonons or spin–orbit coupling, but for the values that name the coupling", "program": "dft", "known_error": "In our tests HSE06 closed several narrow gaps, of up to 0.3 eV, and an optical one of 0.75 eV. A zero can also be false where the real crystal has a lower symmetry."}, "notes": ["The calculation keeps the crystal's symmetry, so it could miss a gap that needs orbitals or charges to order, or atoms to pair."], "values": {"band_gap_eV": 0.0, "band_gap_with_spin_orbit_eV": 0.0}, "structure": {"cell": {"a": 3.917, "b": 17.713, "c": 12.367}, "sites": [["Sr", "4a", 0, 0.1116, 0], ["Sr", "4a", 0, 0.1269, 0.3598], ["Ga", "4a", 0, 0.4439, 0.248], ["Sn", "4a", 0, 0.2114, 0.6501], ["S", "4a", 0, 0.0391, 0.6467], ["S", "4a", 0, 0.2851, 0.004], ["S", "4a", 0, 0.319, 0.3046], ["S", "4a", 0, 0.3528, 0.6767], ["S", "4a", 0, 0.4965, 0.907]], "relaxed_in": "r²SCAN", "starting_structure": "a calculated one from the Alexandria database"}, "ground_state": {"method": "r²SCAN", "program": "dft", "energy_above_hull_meV_per_atom": 66, "band_gap_eV": 0.0, "band_gap_with_spin_orbit_eV": 0.0, "magnetic_order": "none"}, "notes_on_the_results": {"notes": ["When HSE06 is made self-consistent with spin–orbit coupling, there is still no gap."]}, "run_times": {"this_property": ["HSE06 single point with band energies (18 atoms, 60 k-points, bands at 9 k-points): 41 s on 32 vCPUs (AMD EPYC).", "r²SCAN+SOC single point with band energies (18 atoms, 80 k-points, with a search for the band edges over many further k-points): 70 s on 16 vCPUs (AMD EPYC).", "HSE06+SOC single point with band energies (18 atoms, 60 k-points, bands at 4 k-points): 7.8 min on 16 vCPUs (AMD EPYC).", "Together these used 2.8 vCPU-hours."]}}